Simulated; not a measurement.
{"formula": "MgTeO3·6H2O", "space_group": "R3", "property": "refractive index and optical absorption", "method": {"name": "r²SCAN+rVV10 by independent particles, moved to HSE06's gap, without excitons, local fields, phonons or spin–orbit coupling", "program": "dft", "known_error": "In our tests on three crystals of molecules or rare-gas atoms the refractive index was 6 to 9% too high, partly because their relaxed cells are denser than the measured ones."}, "notes": ["The onsets rest on HSE06's gap, which is too narrow in such crystals, and leave out excitons, which lower a real edge and so take back much of that error, or reverse it. In our two tests, that gap lay 0.3 and 0.4 eV above the measured edge of absorption.", "Coordinates of k are in the reciprocal axes of the conventional cell.", "The remaining notes are on the crystal's structure and ground state.", "In a crystal of molecules, the gap in r²SCAN+rVV10 was typically 35 to 45% narrower than by G₀W₀ in our tests."], "caution": "Some of these results are doubtful; see the notes after them.", "values": {"refractive_index_at_long_wavelengths": 1.61, "electronic_permittivity": 2.61, "refractive_index_at_589_nm": 1.63, "refractive_index_at_589_nm_by_polarisation": {"across c": 1.65, "along c": 1.6}, "birefringence_at_long_wavelengths": 0.051, "birefringence_at_589_nm": 0.056, "abbe_number": 43, "onset_of_direct_absorption_at_1_per_μm_eV": 5.88, "onset_above_band_gap_eV": 0.09, "onset_of_direct_absorption_at_10_per_μm_eV": 5.88, "direct_absorption_at_589_nm_per_μm": 0, "efficiency_of_an_ideal_solar_cell_0.5_μm_thick_by_direct_absorption_percent": 0.0}, "structure": {"cell": {"a": 8.933, "c": 8.767}, "sites": [["Mg", "3a", 0, 0, -0.0015], ["H", "9b", 0.0224, 0.1834, 0.2527], ["H", "9b", 0.0237, 0.4081, 0.7843], ["H", "9b", 0.0307, 0.5541, 0.5062], ["H", "9b", 0.1341, 0.761, 0.4944], ["Te", "3a", 0, 0, 0.5398], ["O", "9b", 0.0078, 0.8131, 0.8669], ["O", "9b", 0.0593, 0.2043, 0.4335], ["O", "9b", 0.1492, 0.476, 0.8088]], "relaxed_in": "r²SCAN+rVV10", "starting_structure": "a calculated one from the Materials Project"}, "ground_state": {"method": "r²SCAN+rVV10", "program": "dft", "energy_above_hull_meV_per_atom": 0, "magnetic_order": "none"}, "notes_on_the_results": {"notes": ["Every transition is moved up by 1.00 eV, which makes the least direct gap 5.88 eV, as in HSE06. The band gap in HSE06 is 5.79 eV, and without phonons nothing is absorbed between the two.", "The transition across r²SCAN+rVV10's least direct gap, at a point near k = (0, 1, 0.34), is allowed: its Kane energy 2|p|²/m is 1.03 eV, as a mean over polarisations (1.5 across c and 0.00 along c).", "The polarisations' onsets lie close together: their spread, from where one reaches 1 per μm to where all do, is 0.03 eV.", "Up to 13 eV, the mean ε₂, smoothed by 0.1 eV, has 6 peaks, of which the lowest in energy and the most prominent are 2.1 at 6.0 eV, 1.8 at 6.5 eV, 1.7 at 8.1 eV and 2.5 at 9.0 eV.", "Spin–orbit coupling, which is left out, narrows the least direct gap by 0.15 eV, and may move the onsets by as much."]}, "run_times": {"this_property": ["HSE06 single point with band energies (23 atoms, 54 k-points, bands at 6 k-points): 25 s on 16 vCPUs (AMD EPYC).", "r²SCAN+rVV10 single point with independent-particle optics (23 atoms, 100 k-points, 99 bands, k·p interpolation between the k-points): 44 s on 4 vCPUs (AMD EPYC).", "r²SCAN+rVV10 single point with independent-particle optics (23 atoms, 100 k-points, 1 k-point for the optics, 37 empty bands): 27 s on 4 vCPUs (AMD EPYC).", "Together these used 11 vCPU-minutes."]}}